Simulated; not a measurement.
{"step": "SiClF2* → SiClF* + F*", "face": "tetragonal MoSi₂(112)", "about": "Part of a network of reactions for the thermal atomic layer deposition of MoSi2 on itself. The slab was cut from the crystal at rev-vdW-DF2's lattice (a = 3.215, c = 7.867 Å), and is 8.3 Å thick, with its lowest 57% of atoms held and Si outermost. In rev-vdW-DF2 it had the lowest surface energy of 19 endings of 9 low-index faces that aren't polar, each in its smallest cell, at chemical potentials midway between those of the film's equilibria with its two neighbouring solids. In rev-vdW-DF2's tests of this slab with Cl, CO and an adatom, a finer k-mesh than the energies' moved an energy of adsorption by up to 0.02 eV (1.8%), a wider cell (where the site was the same) by 0.03 eV (2.3%), and more held layers by 0.09 eV (7.4%), where the percentages are of those energies' mean size. Its outer atoms shift off their symmetric places, in patterns that lie within 0.02 eV a cell of one another. The film is taken to be this form of the crystal, though it may grow in another, or be amorphous.", "method": "Plane-wave PAW DFT in our DFT code. rev-vdW-DF2 made the structures and vibrations, from starts that learned potentials proposed, and r²SCAN+rVV10, optB88-vdW and RPBE are single points on those structures. optB88-vdW is close kin to rev-vdW-DF2, so their agreement shows little, and RPBE has no dispersion, so it binds large fragments too weakly. A star marks what is adsorbed. Each fragment is alone in its cell on a clean face, where a film that grows is crowded and rough. Energies are electronic, with no zero-point energy unless they say so. The slab is Mo24Si60, with its lowest 48 atoms held, in a cell of 1.24 nm² by 25 Å, with a dipole correction. Its k-mesh is 2×2 shifted for structures and 3×3 for energies, which are extrapolated from a Gaussian smearing of 0.2 eV. Each energy had a search for lower electronic states. rev-vdW-DF2's also tested for a magnet, and the other methods have spin only where it found one. Wavenumbers are with the slab held still, so by the reduced mass the stretch of a bond to one of its atoms is too low, by up to about half where that atom is much the lighter. Reactants and products are each at their lowest found, and apart, from runs that aren't among those timed here. Atoms count as bonded within 1.22 times the sum of their covalent radii plus 0.1 Å, and hollows of different stacking aren't told apart.", "search": "The learned potential PET-MAD began 18 scans and 40 guesses with the bonds half made, and refined the lowest, which it also tried at 24 other places. Another learned potential climbed from 32 copies of the lowest tops. DFT tried 3 of the lowest paths, and a lower one may exist. Moves between sites and conformers are taken to be faster than the step. One calculator jumped between all these structures, which is the likely cause of any warning on its trajectory's energy.", "known_errors": ["Against 15 barriers of small molecules on Ru, Rh, Ir and NiAl, derived from measurements (three are those of functionals that match molecular beams, one of them RPBE), the mean absolute error was 0.41 eV (46% of the mean size) in rev-vdW-DF2, 0.50 (55%) in r²SCAN+rVV10, 0.35 (39%) in optB88-vdW and 0.16 (18%) in RPBE. On average rev-vdW-DF2 put the 7 from the gas 0.56 eV (77%) too low, the 5 splittings on the surface 0.29 eV (31%) too low and the 3 recombinations 0.28 eV (22%) too high. In rev-vdW-DF2, 29 differences between them of over 0.2 eV (0.87 on average) were 58% off, and 86% had the right sign. So rev-vdW-DF2 missed our pass mark (0.2 eV and 25%, with differences under 50% off and 85% right in sign). RPBE met it. Trends between faces are barely tested. No measured case had a halogen, a precursor or a large ligand, or was on Mo or a silicide.", "A random 162 steps were searched again on PET-MAD alone, about three times as hard and from another seed. In rev-vdW-DF2 its top was over 0.1 eV lower (about 14% of a typical barrier) in 24, and that much higher in 11. Only 10 of the lower ones were converged saddles that lead to the products, and those were at most 0.5 eV lower.", "As a test of the program alone, VASP made r²SCAN+rVV10 single points on the same structures for 1099 steps of smaller fragments without spin. Its barriers differed from our DFT code's by a mean 0.004 eV (0.6% of their mean size), and by at most 0.03."], "outcome": "The top is a saddle that was converged on DFT's forces, with a negative curvature along its mode. DFT relaxations from its two sides gave the structures before and after it. Those could stop at 0.05 eV/Å, so either may be a shelf and no true minimum.", "top_above_the_reactants_eV": {"rev-vdW-DF2": 0.39, "r²SCAN+rVV10": 0.43, "optB88-vdW": 0.48, "RPBE": 0.67, "range": "0.28 eV, 57% of their mean size (0.09 eV without RPBE)"}, "reaction_energy_eV": {"rev-vdW-DF2": -0.1, "r²SCAN+rVV10": -0.13, "optB88-vdW": -0.04, "RPBE": 0.08, "range": "0.21 eV, of values near zero (0.09 eV without RPBE)", "signs": "differ, but only by RPBE's"}, "rates": {"about": "By transition-state theory, at kT/h over the highest in free energy of the top and the two sides, with no tunnelling, diffusion or count of equivalent paths. Where two fragments meet, a constant is per site, and is to be multiplied by both coverages. The adsorbate's atoms vibrate harmonically on a rigid slab, with imaginary modes and those under 50 cm⁻¹ raised to that, which understates the entropy of what is loosely bound.", "°C": [200, 300, 400], "forward": {"rev-vdW-DF2_zero_point_change_to_the_top_eV": -0.03, "rev-vdW-DF2_prefactor_over_the_top_at_300_°C_per_s": "1.0e+12", "log10_rate_constant_per_s": {"rev-vdW-DF2": [8.1, 8.8, 9.3], "r²SCAN+rVV10": [7.7, 8.5, 9.0], "optB88-vdW": [7.2, 8.1, 8.7], "RPBE": [5.2, 6.4, 7.2], "range": [2.9, 2.4, 2.1], "range_without_RPBE": [0.9, 0.7, 0.6]}}, "backward": {"rev-vdW-DF2_zero_point_change_to_the_top_eV": -0.01, "rev-vdW-DF2_prefactor_over_the_top_at_300_°C_per_s": "2.0e+12", "log10_rate_constant_per_s": {"rev-vdW-DF2": [7.2, 8.1, 8.7], "r²SCAN+rVV10": [6.4, 7.4, 8.2], "optB88-vdW": [6.9, 7.8, 8.5], "RPBE": [6.1, 7.2, 8.0], "range": [1.1, 0.9, 0.7], "range_without_RPBE": [0.8, 0.7, 0.5]}}}, "in_rev-vdW-DF2": {"apart": {"SiClF2*": "Si to 1 Si", "F*": "F to 1 Si", "SiClF*": "Si to 1 Mo and 1 Si"}, "along_the_path": {"before": {"eV_against_the_top_on_the_structures_mesh": -0.01, "parting_F1–Si2_Å": 1.85, "bonded": "F to 1 Si; Si to 1 Mo and 1 Si"}, "top": {"eV_against_the_top_on_the_structures_mesh": 0.0, "parting_F1–Si2_Å": 1.99, "bonded": "F to 1 Si; Si to 1 Mo and 2 Si"}, "after": {"eV_against_the_top_on_the_structures_mesh": -0.53, "parting_F1–Si2_Å": 2.99, "bonded": "F to 1 Si; Si to 1 Mo and 1 Si"}}, "at_the_top": {"bonds_to_the_slab_Å": {"F1–Si(s)": [1.78], "Si2–Mo(s)": [2.46], "Si2–Si(s)": [2.67, 2.91]}, "own_bonds_Å": {"F1–Si2": 1.99, "Si2–F3": 1.61, "Si2–Cl4": 2.07}, "bader_charge_e": -0.67, "bader_charges_e": {"F1": -0.89, "Si2": 1.8, "F3": -0.85, "Cl4": -0.73}, "work_function_eV": {"clean": 4.58, "with_it": 4.89}, "d_band_centre_of_the_bonded_atoms_when_clean_eV": -0.28, "largest_move_of_a_slab_atom_Å": 0.29, "wavenumbers_cm-1": "33 71 80 106 130 177 210 253 302 466 531 824", "structure_Å": "F1 0.00 0.00 1.73; Si2 1.25 1.52 1.42; F3 2.34 0.84 2.39; Cl4 0.25 2.82 2.67; Si(s) -0.10 -0.29 -0.02; Mo(s) 1.33 1.55 -1.04; Si(s) 3.38 2.98 0.07"}}, "doubts": ["Some of these results are doubtful; see the notes after them."], "notes_on_the_results": {"doubts": ["On a rigid slab the saddle has no imaginary mode, so its lowest one is left out of the rates."]}, "run_times": ["a search for a fragment's poses with the learned potential PET-MAD (88 atoms): 489 s on 16 vCPUs (AMD EPYC).", "a search for a step's saddles with the learned potential PET-MAD (88 atoms): 1,097 s on 16 vCPUs (AMD EPYC).", "rev-vdW-DF2 search for a saddle and its ends in our DFT code, with the learned potential PET-MAD choosing the steps, 2 runs (88 atoms): 305 to 524 s each on 16 vCPUs (AMD EPYC).", "rev-vdW-DF2 relaxation of a slab in our DFT code (84 atoms): 23 s on 16 vCPUs (AMD EPYC).", "rev-vdW-DF2 single point on a slab in our DFT code, with a search for lower electronic states, 3 runs (84 to 88 atoms): 16 to 239 s each on 16 vCPUs (AMD EPYC).", "r²SCAN+rVV10 single point on a slab in our DFT code, with a search for lower electronic states, 2 runs (84 to 88 atoms): 92 to 95 s each on 16 vCPUs (AMD EPYC).", "optB88-vdW single point on a slab in our DFT code, with a search for lower electronic states, 2 runs (84 to 88 atoms): 29 to 32 s each on 16 vCPUs (AMD EPYC).", "RPBE single point on a slab in our DFT code, with a search for lower electronic states, 2 runs (84 to 88 atoms): 40 to 41 s each on 16 vCPUs (AMD EPYC).", "searches for saddles and their ends with a learned potential, and not DFT (88 atoms): 20 s on one shared H100.", "rev-vdW-DF2 force constants of an adsorbate by finite differences in our DFT code (88 atoms): 274 s on 16 vCPUs (AMD EPYC)."]}